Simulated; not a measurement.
{"formula": "C5H8N2O3", "space_group": "P2_1", "property": "orbital make-up of the electronic states", "method": {"name": "r²SCAN+rVV10, with Löwdin's projections of the states", "program": "our DFT code", "known_error": "In our tests on 61 crystals, our DFT code and VASP agreed within 0.05 eV on a centre and 1 point on a share nine times in ten, but another choice of orbitals often changes a share by 10 to 60% of itself, and typically moves a centre by 0.1 eV, or by 0.3 for an early metal's d and 0.7 for a metal's p."}, "notes": ["Our DFT code projects the states on free atoms' orbitals, made orthogonal by Löwdin's method, and our own script averages over energy, so counts and shares are approximate.", "A shell's centre is the mean energy of the middle 80% of its filled states, over all its element's atoms, and its marks are the means around their 10% and 90% points. Its count includes its share of the bonds, so a formally empty shell has one too.", "What a shell has below the lowest energy that is counted, as in the 2s bands of N, O and F, is left out, so its count can be short.", "Energies are from the valence-band top, and states are counted down to −12 eV. A shell may have gaps between its marks, so its centre is a mean and needn't be a level. Weight in a distant band can pull a mark far out, and the centre too.", "The shares of the highest filled and the lowest empty state are means over any states that are degenerate with them. Those within 0.3 eV can differ, since a flatter band nearby can outweigh that state.", "The rest of the states lies in shells that aren't named, such as most elements' outer s, or in no orbital, as between the atoms.", "The remaining notes are on the crystal's structure and ground state.", "In a crystal of molecules, the gap in r²SCAN+rVV10 was typically 35 to 45% narrower than by G₀W₀ in our tests."], "values": {"filled_shells": {"C 2p": {"electrons_per_atom": 2.4, "centre_eV": -5.5, "lower_mark_eV": -8.9, "upper_mark_eV": -2.2}, "H 1s": {"electrons_per_atom": 0.6, "centre_eV": -5.69, "lower_mark_eV": -9.8, "upper_mark_eV": -1.6}, "O 2p": {"electrons_per_atom": 4.7, "centre_eV": -3.01, "lower_mark_eV": -7.2, "upper_mark_eV": -0.4}, "N 2p": {"electrons_per_atom": 3.7, "centre_eV": -5.11, "lower_mark_eV": -10.0, "upper_mark_eV": -0.4}}, "shares_within_0.3_eV_of_the_valence_band_top_percent": {"O 2p": 48, "N 2p": 34, "C 2p": 11, "H 1s": 5, "the rest": 2}, "shares_within_0.3_eV_of_the_conduction_band_bottom_percent": {"C 2p": 50, "O 2p": 17, "N 2p": 17, "H 1s": 7, "the rest": 9}, "shares_of_the_highest_filled_state_percent": {"O 2p": 40, "N 2p": 36, "C 2p": 15, "H 1s": 7, "the rest": 3}, "shares_of_the_lowest_empty_state_percent": {"C 2p": 50, "N 2p": 17, "O 2p": 17, "H 1s": 4, "the rest": 11}}, "structure": {"cell": {"a": 4.855, "b": 6.424, "c": 9.375, "beta": 89.52}, "sites": [["C", "2a", -0.0126, 0, 0.2569], ["C", "2a", 0.1074, 0.8773, 0.752], ["C", "2a", 0.1346, 0.92, 0.123], ["C", "2a", 0.1529, 0.4152, 0.3282], ["C", "2a", 0.1999, 0.0394, 0.3712], ["H", "2a", -0.0196, 0.8863, 0.0417], ["H", "2a", 0.146, 0.3742, 0.7048], ["H", "2a", 0.1192, 0.5453, 0.4009], ["H", "2a", 0.2413, 0.7751, 0.1497], ["H", "2a", 0.3098, 0.4682, 0.2515], ["H", "2a", 0.3581, 0.6537, 0.8311], ["H", "2a", 0.3255, 0.0638, 0.9688], ["H", "2a", 0.4081, 0.2655, 0.476], ["O", "2a", 0.2425, 0.0291, 0.7957], ["O", "2a", 0.3161, 0.8884, 0.4264], ["O", "2a", 0.3237, 0.0736, 0.0736], ["N", "2a", 0.1816, 0.6807, 0.7745], ["N", "2a", 0.2525, 0.236, 0.4059]], "relaxed_in": "r²SCAN+rVV10", "starting_structure": "a measured one from the Crystallography Open Database"}, "ground_state": {"method": "r²SCAN+rVV10", "program": "our DFT code", "energy_above_hull_meV_per_atom": 165, "magnetic_order": "none"}, "notes_on_the_results": {"notes": ["The remaining notes are on the crystal's structure and ground state.", "Its volume ends 6% smaller than in the measured structure from which it began. The calculation leaves out thermal and zero-point expansion.", "Another structure of this formula, a measured one (COD 2008677) in space group P2_1/c, made of separate C₅H₆O₂N₂ and H₂O groups, lies 29 meV per atom below the crystal."]}, "run_times": {"this_property": ["Our DFT code, r²SCAN+rVV10 single point with density of states (36 atoms, 60 k-points, 648-point k-mesh for the density of states): 57 s on 16 vCPUs (AMD EPYC)."]}}